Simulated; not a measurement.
{"material": "amorphous Hf₀.₇Si₀.₃O₂ on Ge", "family": "amorphous insulators on silicon, germanium and other cubic channels", "design": {"channel": "Ge", "host": "Hf", "guest": "Si", "share": 0.3, "nitrogen": 0}, "what": "one periodic stack of amorphous Hf₀.₇Si₀.₃O₂ and Ge(001), with two interfaces", "formula": "Hf30Ge88O102Si13", "method": "A stack is periodic, with two abrupt interfaces on Ge(001), and has no native oxide, interlayer, hydrogen or fixed charge. The insulator has just enough extra anions to take the electrons of the faces' cut bonds. The insulator was melted and quenched between the faces by the learned potential PET-MAD, with every mass set to 25 u, under restraints that keep the channel whole, its back bonds free of anions, the anions apart and the film unpolarised. Then r²SCAN relaxed it for up to about eight steps at one k-point, with the channel's inner planes held, and lined up the two sides by the potentials at their atoms. The insulator's edges are medians over 6 cells of the glass alone, which PET-MAD quenched and r²SCAN relaxed. They are from PBE0 with 1/ε∞ of exact exchange, in one snapshot of PET-MAD's zero-point and 300 K vibrations. The channel's edges are HSE06's at r²SCAN's lattice, with the valence edge raised as spin–orbit coupling raises r²SCAN's. The code is our DFT code, but for the channel's lattice and spin–orbit shift and the glass's ε∞, which are VASP's.", "check_against_measurements": {"summary": "This method failed its check, against internal photoemission from one group on 12 channels and photoemission from seven groups on silicon. Between channels, a change in the insulator's conduction edge over the channel's valence edge was 0.68 eV off (root mean square), where 0.5 was allowed and predicting no change gives 0.70. A change of insulator was 0.69 eV off for electrons, against 0.64, and 0.87 for holes, against 0.92. Without silica, both were about twice as far off as predicting no change. Against internal photoemission, the conduction edges of insulators other than silica lay 0.5 eV too low on silicon, on average, and 0.5 eV too high on germanium. Barriers for holes were 0.7 eV too high on average, and Al₂O₃'s and HfO₂'s on silicon 0.9 to 2.3 eV too high. Nine of the alloy channels weren't compared, SiGe among them. The channel's gap, which the barrier for electrons subtracts, is unchecked, as are the density, the permittivity and the bonds.", "properties": {}}, "caveats": ["The potential feels no long-range field, and it sets where the ions near the interface end up, and so the interface's dipole. Melting eight pairs again in r²SCAN moved their mean barriers by up to 0.7 eV, and the standard errors leave that out.", "A stack has a gap if r²SCAN gives it over 0.3 eV at its one k-point. The others are averaged in, and the mean is unsound if they are the majority.", "By our own rule, a cell is partly crystallised if its cations' strongest Bragg peak is over half a perfect crystal's. Glassy ones have 0.15 to 0.4 of it, and some lie between.", "The hybrid's gaps of these glasses can miss those of real films by about 2 eV either way. Silica's is 9.9 eV against a measured 8.9 (Afanas'ev and Stesmans, 2000)."], "against_photoemission": "This very pair wasn't compared. In the check's HfO₂ on Ge, the insulator's conduction edge over the channel's valence edge is 0.52 eV above one group's measured value, and the barrier for holes is within 0.1 eV of what follows from that group's gap of the insulator. This design may miss by another amount.", "this_stack": {"electron_barrier_ev": 2.816, "hole_barrier_ev": 3.466, "r2scan_gap_at_one_k_point_ev": 0.717}, "mean_of_all_stacks": {"electron_barrier_ev": 3.202, "hole_barrier_ev": 3.081, "percent_with_a_gap": 80.0}, "partly_crystallised": false, "strongest_bragg_peak_of_the_cations": 0.169, "mean_atom_of_the_channel_faces": {"bonds_to_insulator_anions": 2.0, "bonds_to_insulator_cations": 0.0, "bonds_along_the_face": 0.0, "share_with_under_four_bonds": 0.0}, "largest_force_left_ev_angstrom": 0.128, "quench_ps": 13.8, "structure_from_learned_potential": {"lattice_angstrom": [[11.361, 0.0, 0.0], [0.0, 11.361, 0.0], [0.0, 0.0, 33.785]], "sites_fractional": [["Ge", 0.036, 0.0259, 0.4304], ["Ge", 0.263, 0.2213, 0.429], ["Ge", 0.0076, 0.5118, 0.4307], ["Ge", 0.2876, 0.7688, 0.4121], ["Ge", 0.4989, 0.97, 0.4297], ["Ge", 0.7115, 0.2415, 0.4143], ["Ge", 0.5225, 0.5175, 0.4137], ["Ge", 0.7265, 0.7317, 0.4217], ["Ge", 0.1454, 0.3798, 0.3887], ["Ge", 0.3868, 0.1108, 0.3821], ["Ge", 0.1287, 0.8827, 0.3811], ["Ge", 0.3861, 0.6266, 0.372], ["Ge", 0.6255, 0.3815, 0.3693], ["Ge", 0.8811, 0.1261, 0.3862], ["Ge", 0.631, 0.8794, 0.3798], ["Ge", 0.8794, 0.625, 0.3825], ["Ge", 0.0061, 0.2574, 0.3425], ["Ge", 0.2522, 0.0029, 0.3373], ["Ge", 0.0015, 0.7533, 0.3395], ["Ge", 0.2503, 0.4985, 0.3376], ["Ge", 0.495, 0.2457, 0.3361], ["Ge", 0.7581, 0.0051, 0.3392], ["Ge", 0.5096, 0.7579, 0.3348], ["Ge", 0.7598, 0.5076, 0.335], ["Ge", 0.125, 0.125, 0.2942], ["Ge", 0.375, 0.375, 0.2942], ["Ge", 0.125, 0.625, 0.2942], ["Ge", 0.375, 0.875, 0.2942], ["Ge", 0.625, 0.125, 0.2942], ["Ge", 0.875, 0.375, 0.2942], ["Ge", 0.625, 0.625, 0.2942], ["Ge", 0.875, 0.875, 0.2942], ["Ge", 0.0, 0.0, 0.2522], ["Ge", 0.25, 0.25, 0.2522], ["Ge", 0.0, 0.5, 0.2522], ["Ge", 0.25, 0.75, 0.2522], ["Ge", 0.5, 0.0, 0.2522], ["Ge", 0.75, 0.25, 0.2522], ["Ge", 0.5, 0.5, 0.2522], ["Ge", 0.75, 0.75, 0.2522], ["Ge", 0.125, 0.375, 0.2102], ["Ge", 0.375, 0.125, 0.2102], ["Ge", 0.125, 0.875, 0.2102], ["Ge", 0.375, 0.625, 0.2102], ["Ge", 0.625, 0.375, 0.2102], ["Ge", 0.875, 0.125, 0.2102], ["Ge", 0.625, 0.875, 0.2102], ["Ge", 0.875, 0.625, 0.2102], ["Ge", 0.0, 0.25, 0.1681], ["Ge", 0.25, 0.0, 0.1681], ["Ge", 0.0, 0.75, 0.1681], ["Ge", 0.25, 0.5, 0.1681], ["Ge", 0.5, 0.25, 0.1681], ["Ge", 0.75, 0.0, 0.1681], ["Ge", 0.5, 0.75, 0.1681], ["Ge", 0.75, 0.5, 0.1681], ["Ge", 0.125, 0.125, 0.1261], ["Ge", 0.375, 0.375, 0.1261], ["Ge", 0.125, 0.625, 0.1261], ["Ge", 0.375, 0.875, 0.1261], ["Ge", 0.625, 0.125, 0.1261], ["Ge", 0.875, 0.375, 0.1261], ["Ge", 0.625, 0.625, 0.1261], ["Ge", 0.875, 0.875, 0.1261], ["Ge", 0.0019, 0.9978, 0.0809], ["Ge", 0.2424, 0.2593, 0.0841], ["Ge", 0.9967, 0.5025, 0.0815], ["Ge", 0.2584, 0.7462, 0.0842], ["Ge", 0.4943, 0.0047, 0.0858], ["Ge", 0.7558, 0.2423, 0.0837], ["Ge", 0.504, 0.4944, 0.0835], ["Ge", 0.752, 0.7468, 0.0835], ["Ge", 0.1211, 0.3777, 0.0377], ["Ge", 0.3726, 0.1377, 0.0464], ["Ge", 0.1367, 0.87, 0.0424], ["Ge", 0.383, 0.6208, 0.0413], ["Ge", 0.6338, 0.3696, 0.0434], ["Ge", 0.866, 0.1132, 0.0363], ["Ge", 0.6126, 0.868, 0.0476], ["Ge", 0.8704, 0.6242, 0.0373], ["Ge", 0.9601, 0.2775, 0.998], ["Ge", 0.2593, 0.0106, 0.0048], ["Ge", 0.024, 0.7359, 0.0002], ["Ge", 0.235, 0.5287, 0.9991], ["Ge", 0.5223, 0.2269, 0.0038], ["Ge", 0.7078, 0.9899, 0.9988], ["Ge", 0.5275, 0.7284, 0.9995], ["Ge", 0.7461, 0.4872, 0.9944], ["Hf", 0.7759, 0.1052, 0.7988], ["O", 0.052, 0.3062, 0.8602], ["O", 0.3144, 0.5138, 0.9543], ["O", 0.5631, 0.9665, 0.4774], ["O", 0.3183, 0.5918, 0.7509], ["Hf", 0.1621, 0.6986, 0.4991], ["O", 0.8223, 0.9794, 0.9034], ["O", 0.489, 0.7699, 0.9499], ["Hf", 0.3682, 0.7399, 0.7759], ["O", 0.0648, 0.023, 0.9113], ["Hf", 0.9447, 0.4721, 0.6998], ["O", 0.7778, 0.0786, 0.7374], ["Hf", 0.6721, 0.741, 0.9243], ["O", 0.6258, 0.9304, 0.6735], ["O", 0.8998, 0.9757, 0.8068], ["O", 0.3892, 0.5735, 0.8809], ["O", 0.7966, 0.1704, 0.8625], ["O", 0.0433, 0.8297, 0.8565], ["O", 0.0299, 0.208, 0.6152], ["O", 0.7835, 0.5313, 0.4911], ["Hf", 0.8592, 0.6755, 0.5102], ["Si", 0.2743, 0.5648, 0.9111], ["Hf", 0.2239, 0.4597, 0.7341], ["Hf", 0.804, 0.5929, 0.8556], ["O", 0.454, 0.5286, 0.5652], ["O", 0.2372, 0.5947, 0.5365], ["O", 0.5913, 0.0861, 0.783], ["O", 0.5546, 0.7172, 0.5289], ["O", 0.7903, 0.2006, 0.6652], ["O", 0.5055, 0.2874, 0.6534], ["O", 0.4935, 0.2905, 0.9568], ["O", 0.6908, 0.9891, 0.8394], ["O", 0.6751, 0.5308, 0.8145], ["O", 0.451, 0.394, 0.8076], ["O", 0.8884, 0.63, 0.5671], ["Si", 0.0903, 0.1972, 0.6587], ["O", 0.676, 0.9013, 0.956], ["O", 0.8526, 0.4541, 0.8888], ["Hf", 0.8632, 0.2927, 0.9033], ["O", 0.792, 0.8204, 0.5432], ["O", 0.407, 0.0525, 0.7232], ["O", 0.3837, 0.7141, 0.5857], ["O", 0.2941, 0.2975, 0.8579], ["O", 0.0505, 0.4419, 0.7506], ["O", 0.8408, 0.5664, 0.7331], ["O", 0.3532, 0.2332, 0.4715], ["Hf", 0.3618, 0.7731, 0.8703], ["O", 0.5961, 0.0715, 0.9029], ["O", 0.2307, 0.1804, 0.6614], ["O", 0.4882, 0.692, 0.8215], ["O", 0.7191, 0.4397, 0.5777], ["Si", 0.7209, 0.0538, 0.8818], ["O", 0.7844, 0.7541, 0.8222], ["O", 0.8682, 0.3884, 0.9762], ["O", 0.8328, 0.3234, 0.5222], ["O", 0.5991, 0.0983, 0.9874], ["O", 0.6177, 0.6775, 0.6039], ["Si", 0.1776, 0.3262, 0.8837], ["O", 0.6015, 0.2871, 0.53], ["O", 0.2346, 0.6708, 0.4483], ["O", 0.1876, 0.874, 0.5058], ["O", 0.0128, 0.6104, 0.4745], ["Hf", 0.9025, 0.1811, 0.7162], ["O", 0.4799, 0.4399, 0.4561], ["O", 0.2434, 0.5283, 0.6092], ["O", 0.4247, 0.912, 0.8211], ["O", 0.8139, 0.7444, 0.6292], ["O", 0.6503, 0.4662, 0.9532], ["Si", 0.7227, 0.3159, 0.5543], ["Hf", 0.3424, 0.0118, 0.7797], ["Hf", 0.39, 0.2021, 0.687], ["O", 0.8316, 0.9591, 0.6134], ["O", 0.5804, 0.1757, 0.4347], ["Hf", 0.0194, 0.3495, 0.8009], ["O", 0.5559, 0.3806, 0.8869], ["O", 0.7628, 0.2074, 0.5825], ["O", 0.9416, 0.2094, 0.7776], ["Hf", 0.8719, 0.1308, 0.618], ["O", 0.1267, 0.5491, 0.6905], ["O", 0.2508, 0.7503, 0.823], ["Si", 0.3304, 0.3139, 0.8126], ["Si", 0.0557, 0.9188, 0.5172], ["O", 0.5667, 0.8259, 0.8822], ["O", 0.12, 0.6229, 0.9828], ["O", 0.931, 0.3893, 0.4523], ["O", 0.8355, 0.7228, 0.9005], ["O", 0.1844, 0.0251, 0.8032], ["O", 0.0133, 0.9659, 0.5596], ["O", 0.9814, 0.2167, 0.9463], ["O", 0.7156, 0.2628, 0.9294], ["O", 0.1425, 0.1317, 0.4446], ["Hf", 0.5497, 0.2591, 0.77], ["Hf", 0.7761, 0.5672, 0.6133], ["O", 0.7604, 0.7795, 0.4707], ["O", 0.0409, 0.3045, 0.6878], ["Si", 0.1021, 0.1311, 0.9375], ["Hf", 0.6792, 0.8614, 0.6229], ["Hf", 0.7554, 0.4547, 0.7674], ["O", 0.3795, 0.1944, 0.7918], ["O", 0.7091, 0.2814, 0.7929], ["Hf", 0.9303, 0.8163, 0.5865], ["O", 0.1488, 0.1, 0.9814], ["O", 0.6489, 0.6046, 0.8843], ["Hf", 0.6341, 0.867, 0.5208], ["Hf", 0.1045, 0.5983, 0.6344], ["O", 0.9831, 0.8193, 0.9597], ["O", 0.1813, 0.4648, 0.8951], ["O", 0.1876, 0.2316, 0.9191], ["O", 0.71, 0.3355, 0.4581], ["Si", 0.5134, 0.6619, 0.5709], ["O", 0.6082, 0.4019, 0.7351], ["O", 0.992, 0.9775, 0.4785], ["O", 0.5086, 0.8508, 0.7567], ["O", 0.378, 0.9799, 0.9743], ["O", 0.575, 0.185, 0.7154], ["Hf", 0.1113, 0.8654, 0.8046], ["O", 0.3857, 0.8622, 0.4379], ["O", 0.615, 0.6285, 0.4328], ["O", 0.257, 0.8626, 0.7579], ["O", 0.355, 0.9232, 0.8969], ["O", 0.8324, 0.3442, 0.7224], ["O", 0.3387, 0.333, 0.7199], ["O", 0.8935, 0.465, 0.8111], ["Hf", 0.5202, 0.2868, 0.4782], ["Hf", 0.4909, 0.9522, 0.9301], ["O", 0.6662, 0.6663, 0.9818], ["Si", 0.6005, 0.3487, 0.9308], ["O", 0.005, 0.0905, 0.6776], ["Hf", 0.6017, 0.9907, 0.7286], ["Hf", 0.5289, 0.5129, 0.85], ["Hf", 0.5959, 0.8491, 0.8165], ["O", 0.2377, 0.7005, 0.9073], ["O", 0.9475, 0.5239, 0.64], ["Si", 0.8505, 0.847, 0.7913], ["Si", 0.819, 0.3979, 0.4822], ["Hf", 0.6558, 0.3242, 0.6803], ["O", 0.0073, 0.7771, 0.5235], ["O", 0.2133, 0.3696, 0.7914], ["O", 0.723, 0.8827, 0.7687], ["O", 0.0716, 0.7536, 0.6148], ["O", 0.7325, 0.4695, 0.6604], ["O", 0.5994, 0.9224, 0.5748], ["Hf", 0.962, 0.876, 0.9047], ["O", 0.9727, 0.795, 0.7736], ["Si", 0.3225, 0.5847, 0.5747]]}, "structure_after_r2scan": {"lattice_angstrom": [[11.361, 0.0, 0.0], [0.0, 11.361, 0.0], [0.0, 0.0, 33.785]], "sites_fractional": [["Ge", 0.0276, 0.0245, 0.4301], ["Ge", 0.2535, 0.2171, 0.4266], ["Ge", 0.0018, 0.5097, 0.4289], ["Ge", 0.2816, 0.7695, 0.4111], ["Ge", 0.4941, 0.9695, 0.4271], ["Ge", 0.7073, 0.2338, 0.411], ["Ge", 0.5191, 0.512, 0.4123], ["Ge", 0.7207, 0.7271, 0.4193], ["Ge", 0.1431, 0.3808, 0.3887], ["Ge", 0.3799, 0.1087, 0.3812], ["Ge", 0.1232, 0.882, 0.381], ["Ge", 0.3817, 0.6249, 0.3727], ["Ge", 0.6215, 0.3774, 0.3682], ["Ge", 0.8783, 0.1232, 0.3851], ["Ge", 0.6276, 0.8776, 0.3792], ["Ge", 0.8759, 0.6224, 0.3819], ["Ge", 0.0048, 0.2569, 0.3419], ["Ge", 0.2486, 0.0003, 0.3364], ["Ge", 0.9988, 0.7513, 0.3386], ["Ge", 0.2487, 0.4978, 0.3368], ["Ge", 0.4907, 0.2418, 0.335], ["Ge", 0.7553, 0.002, 0.3381], ["Ge", 0.5069, 0.7548, 0.3346], ["Ge", 0.7568, 0.5047, 0.3344], ["Ge", 0.125, 0.125, 0.2942], ["Ge", 0.375, 0.375, 0.2942], ["Ge", 0.125, 0.625, 0.2942], ["Ge", 0.375, 0.875, 0.2942], ["Ge", 0.625, 0.125, 0.2942], ["Ge", 0.875, 0.375, 0.2942], ["Ge", 0.625, 0.625, 0.2942], ["Ge", 0.875, 0.875, 0.2942], ["Ge", 0.0, 0.0, 0.2522], ["Ge", 0.25, 0.25, 0.2522], ["Ge", 0.0, 0.5, 0.2522], ["Ge", 0.25, 0.75, 0.2522], ["Ge", 0.5, 0.0, 0.2522], ["Ge", 0.75, 0.25, 0.2522], ["Ge", 0.5, 0.5, 0.2522], ["Ge", 0.75, 0.75, 0.2522], ["Ge", 0.125, 0.375, 0.2102], ["Ge", 0.375, 0.125, 0.2102], ["Ge", 0.125, 0.875, 0.2102], ["Ge", 0.375, 0.625, 0.2102], ["Ge", 0.625, 0.375, 0.2102], ["Ge", 0.875, 0.125, 0.2102], ["Ge", 0.625, 0.875, 0.2102], ["Ge", 0.875, 0.625, 0.2102], ["Ge", 0.0, 0.25, 0.1681], ["Ge", 0.25, 0.0, 0.1681], ["Ge", 0.0, 0.75, 0.1681], ["Ge", 0.25, 0.5, 0.1681], ["Ge", 0.5, 0.25, 0.1681], ["Ge", 0.75, 0.0, 0.1681], ["Ge", 0.5, 0.75, 0.1681], ["Ge", 0.75, 0.5, 0.1681], ["Ge", 0.125, 0.125, 0.1261], ["Ge", 0.375, 0.375, 0.1261], ["Ge", 0.125, 0.625, 0.1261], ["Ge", 0.375, 0.875, 0.1261], ["Ge", 0.625, 0.125, 0.1261], ["Ge", 0.875, 0.375, 0.1261], ["Ge", 0.625, 0.625, 0.1261], ["Ge", 0.875, 0.875, 0.1261], ["Ge", 0.0009, 0.9992, 0.0808], ["Ge", 0.2424, 0.2593, 0.0839], ["Ge", 0.9952, 0.5024, 0.081], ["Ge", 0.2546, 0.7488, 0.084], ["Ge", 0.4936, 0.0063, 0.0854], ["Ge", 0.7544, 0.2426, 0.0831], ["Ge", 0.5003, 0.496, 0.0837], ["Ge", 0.7505, 0.748, 0.0837], ["Ge", 0.1173, 0.3739, 0.0367], ["Ge", 0.3718, 0.1388, 0.0447], ["Ge", 0.1344, 0.8725, 0.0409], ["Ge", 0.3747, 0.6194, 0.041], ["Ge", 0.6283, 0.3697, 0.0435], ["Ge", 0.8641, 0.111, 0.0346], ["Ge", 0.6111, 0.8687, 0.0471], ["Ge", 0.8664, 0.6258, 0.0371], ["Ge", 0.9563, 0.2751, 0.9967], ["Ge", 0.2535, 0.0169, 0.003], ["Ge", 0.0198, 0.736, 0.0004], ["Ge", 0.2272, 0.5259, 0.9984], ["Ge", 0.5238, 0.2271, 0.0021], ["Ge", 0.7027, 0.986, 0.9967], ["Ge", 0.5155, 0.7325, 0.001], ["Ge", 0.7425, 0.4856, 0.9963], ["Hf", 0.7662, 0.0728, 0.7908], ["O", 0.0511, 0.2773, 0.8569], ["O", 0.3012, 0.5005, 0.9528], ["O", 0.5557, 0.9588, 0.4754], ["O", 0.3019, 0.571, 0.7491], ["Hf", 0.1469, 0.7032, 0.4986], ["O", 0.8146, 0.9755, 0.9005], ["O", 0.474, 0.777, 0.9519], ["Hf", 0.3544, 0.7188, 0.7733], ["O", 0.0529, 0.019, 0.9125], ["Hf", 0.9283, 0.4362, 0.6938], ["O", 0.7626, 0.0456, 0.7293], ["Hf", 0.6531, 0.7358, 0.925], ["O", 0.6027, 0.8962, 0.6685], ["O", 0.8951, 0.9504, 0.8035], ["O", 0.3861, 0.5539, 0.879], ["O", 0.7887, 0.1555, 0.8552], ["O", 0.036, 0.8229, 0.856], ["O", 0.0258, 0.1857, 0.6065], ["O", 0.7738, 0.5202, 0.4896], ["Hf", 0.8472, 0.6656, 0.5076], ["Si", 0.269, 0.5453, 0.9082], ["Hf", 0.2137, 0.4347, 0.7308], ["Hf", 0.79, 0.5924, 0.8592], ["O", 0.4357, 0.5086, 0.5588], ["O", 0.2197, 0.5954, 0.5352], ["O", 0.5769, 0.0532, 0.7775], ["O", 0.5427, 0.6962, 0.5241], ["O", 0.785, 0.1713, 0.6559], ["O", 0.5019, 0.2731, 0.6496], ["O", 0.5086, 0.2897, 0.9544], ["O", 0.6824, 0.9711, 0.8363], ["O", 0.6806, 0.5074, 0.8144], ["O", 0.4492, 0.3738, 0.8051], ["O", 0.8803, 0.6122, 0.5641], ["Si", 0.082, 0.1726, 0.6503], ["O", 0.6678, 0.8983, 0.9539], ["O", 0.8578, 0.4461, 0.8829], ["Hf", 0.8711, 0.2799, 0.891], ["O", 0.7719, 0.7991, 0.5435], ["O", 0.3945, 0.0354, 0.7184], ["O", 0.3795, 0.6948, 0.5837], ["O", 0.2926, 0.2752, 0.8548], ["O", 0.0438, 0.3926, 0.7444], ["O", 0.8414, 0.5274, 0.7334], ["O", 0.3478, 0.2266, 0.4681], ["Hf", 0.3525, 0.7582, 0.868], ["O", 0.588, 0.0645, 0.8983], ["O", 0.2231, 0.1623, 0.6549], ["O", 0.4803, 0.6763, 0.8184], ["O", 0.7155, 0.4065, 0.5774], ["Si", 0.713, 0.045, 0.8772], ["O", 0.7805, 0.7339, 0.8211], ["O", 0.871, 0.3965, 0.9833], ["O", 0.8289, 0.3103, 0.5181], ["O", 0.5991, 0.0979, 0.9867], ["O", 0.6095, 0.6454, 0.5984], ["Si", 0.1759, 0.3057, 0.8803], ["O", 0.5968, 0.2695, 0.5262], ["O", 0.2251, 0.6802, 0.4491], ["O", 0.1676, 0.8783, 0.5091], ["O", 0.0024, 0.6109, 0.4726], ["Hf", 0.8913, 0.1441, 0.7065], ["O", 0.4766, 0.4326, 0.4544], ["O", 0.2329, 0.5138, 0.6063], ["O", 0.4116, 0.8972, 0.8179], ["O", 0.7999, 0.7165, 0.6271], ["O", 0.6661, 0.4631, 0.9505], ["Si", 0.7197, 0.2906, 0.5497], ["Hf", 0.3315, 0.9925, 0.7748], ["Hf", 0.3823, 0.1836, 0.6802], ["O", 0.8114, 0.9307, 0.6124], ["O", 0.5777, 0.1656, 0.4317], ["Hf", 0.0218, 0.2936, 0.7928], ["O", 0.5673, 0.3732, 0.8846], ["O", 0.7606, 0.1733, 0.5733], ["O", 0.9356, 0.1611, 0.7677], ["Hf", 0.8729, 0.0972, 0.6075], ["O", 0.1148, 0.5239, 0.6884], ["O", 0.2406, 0.7354, 0.8208], ["Si", 0.3291, 0.2943, 0.8097], ["Si", 0.0333, 0.9202, 0.5182], ["O", 0.5473, 0.8139, 0.8812], ["O", 0.1153, 0.6233, 0.9828], ["O", 0.927, 0.3861, 0.4502], ["O", 0.8186, 0.7204, 0.9019], ["O", 0.1736, 0.0117, 0.7986], ["O", 0.981, 0.9647, 0.5605], ["O", 0.9763, 0.2231, 0.9428], ["O", 0.7332, 0.2594, 0.9247], ["O", 0.1315, 0.1324, 0.4438], ["Hf", 0.5394, 0.2305, 0.7635], ["Hf", 0.7737, 0.5411, 0.6094], ["O", 0.7505, 0.7726, 0.4695], ["O", 0.0237, 0.2739, 0.6797], ["Si", 0.0923, 0.1298, 0.9374], ["Hf", 0.6608, 0.832, 0.6182], ["Hf", 0.7519, 0.4181, 0.767], ["O", 0.3733, 0.1736, 0.7884], ["O", 0.6964, 0.2444, 0.7872], ["Hf", 0.9133, 0.7945, 0.5862], ["O", 0.1341, 0.1023, 0.9822], ["O", 0.6344, 0.5994, 0.8834], ["Hf", 0.6185, 0.8498, 0.5176], ["Hf", 0.0962, 0.5817, 0.6333], ["O", 0.9751, 0.8132, 0.9586], ["O", 0.1783, 0.445, 0.8908], ["O", 0.1876, 0.2181, 0.9176], ["O", 0.7049, 0.3279, 0.4546], ["Si", 0.5036, 0.6373, 0.5657], ["O", 0.603, 0.3731, 0.7314], ["O", 0.9763, 0.9793, 0.4784], ["O", 0.4946, 0.8306, 0.7534], ["O", 0.3635, 0.9997, 0.9675], ["O", 0.5679, 0.1571, 0.709], ["Hf", 0.0996, 0.8513, 0.8027], ["O", 0.3797, 0.8628, 0.4362], ["O", 0.6099, 0.6245, 0.4309], ["O", 0.2446, 0.843, 0.7551], ["O", 0.3391, 0.9097, 0.8935], ["O", 0.8196, 0.3056, 0.7174], ["O", 0.3301, 0.3105, 0.7149], ["O", 0.8871, 0.3842, 0.8051], ["Hf", 0.5148, 0.2771, 0.4747], ["Hf", 0.4746, 0.9497, 0.9256], ["O", 0.6455, 0.6615, 0.9816], ["Si", 0.6175, 0.3443, 0.9284], ["O", 0.0006, 0.0601, 0.6675], ["Hf", 0.5866, 0.9667, 0.7221], ["Hf", 0.5259, 0.4965, 0.8467], ["Hf", 0.5803, 0.8386, 0.8125], ["O", 0.2311, 0.6809, 0.9041], ["O", 0.9442, 0.5011, 0.6345], ["Si", 0.8437, 0.822, 0.7889], ["Si", 0.8129, 0.3889, 0.4791], ["Hf", 0.6559, 0.2976, 0.6761], ["O", 0.9883, 0.7772, 0.5232], ["O", 0.2124, 0.3467, 0.7878], ["O", 0.7159, 0.8606, 0.7671], ["O", 0.0563, 0.7374, 0.6148], ["O", 0.745, 0.4434, 0.6595], ["O", 0.5787, 0.8986, 0.5719], ["Hf", 0.9536, 0.8721, 0.9041], ["O", 0.9664, 0.7693, 0.7719], ["Si", 0.3094, 0.5715, 0.5713]]}, "definitions": "The barrier for holes is the channel's valence edge less the insulator's, and that for electrons is the insulator's conduction edge less the channel's. By our own rule, the glass's valence edge passes over one filled level for every 20 anions, which in oxides usually puts it 0.2 to 0.7 eV under the highest, and with nitrogen can put it further. Its conduction edge passes over up to as many empty levels that are spread over fewer than ten atoms.", "run_times": ["r²SCAN and HSE06 on the channel's crystal in our DFT code (8 atoms): 44 s on 16 vCPUs (Intel Xeon).", "melt, quench and vibrations of the glass with PET-MAD, 6 runs (102 atoms): 1,969 to 2,621 s each on 4 vCPUs (AMD EPYC).", "r²SCAN relaxation of the glass in our DFT code, 6 runs (102 atoms): 174 to 953 s each on 16 vCPUs (AMD EPYC, Intel Xeon).", "levels of the glass in our DFT code, once with HSE06 and twice with dielectric-dependent PBE0, 6 runs (102 atoms): 341 to 704 s each on 16 vCPUs (AMD EPYC, Intel Xeon).", "melt and quench of the insulator on the channel with PET-MAD, 10 runs (233 atoms): 659 to 1,211 s each on 16 vCPUs (AMD EPYC, Intel Xeon).", "r²SCAN relaxation of the stack in our DFT code, 10 runs (233 atoms): 395 to 790 s each on 16 vCPUs (Intel Xeon)."]}